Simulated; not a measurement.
{"formula": "Zr3Zn3Ga2", "space_group": "Cmcm", "property": "relaxed structure and formation energy", "method": {"name": "r²SCAN", "program": "dft", "known_error": "On alloys and other crystals with few anions or none in our tests, it missed measured formation enthalpies by 0.05 eV per atom and volumes by 1.5% on average. Its competing phases and elements may have used any of our builds. Put on one zero, their energies agreed within 0.13 meV per atom in nine of ten, but about one magnetic run in fifty ended in another state."}, "notes": ["A learned potential took the relaxation's first steps, and DFT finished it. No distortion of lower symmetry was looked for, except any that an order of spins or orbitals brings, so the crystal may be unstable against one.", "The hull is built from a list of measured and predicted phases of these elements, in the same method. Most of those were relaxed by a learned potential and then loosely by DFT, which in a few left the potential's cell as it was.", "In our tests the cohesive energies of 22 transition metals missed by 0.4 eV per atom on average, and a compound carries its elements' errors in proportion.", "The states at the Fermi level are averaged over about 0.1 eV.", "A label such as Zr1 counts that element's sites, in the structure's order.", "The formation energy is relative to ω-Zr (lower in r²SCAN than its usual form), hcp Zn and α-Ga.", "Our list of phases has no other structure of this formula, so none was compared."], "caution": "Some of these results are doubtful; see the notes after them.", "values": {"formation_energy_eV_per_atom": -0.477, "energy_above_hull_meV_per_atom": 55, "cohesive_energy_eV_per_atom": 3.87, "band_gap_eV": 0.0, "states_at_fermi_level_per_eV_per_atom": 0.57, "unenhanced_sommerfeld_coefficient_mJ_per_K2_per_mol_of_atoms": 1.34, "density_g_per_cm3": 7.17, "volume_Å3_per_atom": 17.65, "magnetic_order": "ferromagnetic", "kind_of_order_is_decided_in_this_method": true, "net_moment_μB_per_formula_unit": 0.57, "dimensions_of_bonding": 3, "is_polar": false, "nearest_neighbours_Å": {"Zn–Ga": 2.46, "Zr–Zn": 2.81}, "neighbours": {"Zr1": "5 Zn (1 at 2.82, 2 at 2.96 and 2 at 3.01 Å), 4 Ga at 2.91 Å and 6 Zr (2 at 3.37 and 4 at 3.54 Å)", "Zr2": "7 Zn at 2.81 to 3.33 Å, 3 Ga (1 at 2.91 and 2 at 2.95 Å) and 5 Zr (1 at 3.37, 3 at 3.54 and 1 at 3.71 Å) [1 more Ga at 3.37 Å]", "Zn1": "2 Ga at 2.51 Å (104° apart) and 7 Zr (4 at 2.81, 1 at 2.82 and 2 at 3.01 Å)", "Zn2": "3 Ga (2 at 2.46 and 1 at 2.66 Å), 1 Zn at 2.49 Å and 5 Zr (2 at 2.95, 1 at 2.96 and 2 at 2.99 Å)", "Ga": "4 Zn (2 at 2.46, 1 at 2.51 and 1 at 2.66 Å) and 5 Zr (3 at 2.91 and 2 at 2.95 Å)"}, "shortest_distances_of_other_pairs_Å": {"Ga–Ga": 3.66}, "lowest_mixture_of_other_formulas": [{"formula": "ZrZn2", "space_group": "Fd-3m", "share_of_atoms": 0.375, "formation_energy_eV_per_atom": -0.374, "structure_is_from": "the Materials Project"}, {"formula": "ZrZnGa", "space_group": "Pnma", "share_of_atoms": 0.375, "formation_energy_eV_per_atom": -0.561, "structure_is_by_analogy": true}, {"formula": "ZrGa", "space_group": "I4_1/amd", "share_of_atoms": 0.25, "formation_energy_eV_per_atom": -0.724, "structure_is_from": "the Materials Project"}], "energy_above_that_mixture_meV_per_atom": 55}, "structure": {"cell": {"a": 4.05, "b": 10.098, "c": 13.808}, "sites": [["Zr", "4c", 0, 0.1454, 0.25], ["Zr", "8f", 0, 0.4243, 0.1158], ["Zn", "4c", 0, 0.8658, 0.25], ["Zn", "8f", 0, 0.1128, 0.0368], ["Ga", "8f", 0, 0.2882, 0.6069]], "relaxed_in": "r²SCAN", "before_relaxation": {"source": "a calculated one from the Alexandria database", "space_group": "Cmcm", "cell": {"a": 4.086, "b": 10.161, "c": 13.893}, "sites": [["Zr", "4c", 0, 0.1478, 0.25], ["Zr", "8f", 0, 0.4255, 0.1162], ["Zn", "4c", 0, 0.8695, 0.25], ["Zn", "8f", 0, 0.1128, 0.0372], ["Ga", "8f", 0, 0.2872, 0.6077]]}}, "notes_on_the_results": {"notes": ["DFT often gives a metal weak moments that the real one lacks, so this one's may not be real."]}, "run_times": {"relaxation_and_ground_state": ["The learned potential PET-MAD, first guess at the structure, which DFT may not use (16 atoms): 21 s on 4 vCPUs (AMD EPYC).", "r²SCAN single point, 3 runs (16 atoms): from 23 s (120 k-points, light settings) to 47 s (40 k-points, spin-polarised) on 4 vCPUs (Intel Xeon), summing to 96 s.", "r²SCAN single point, 13 runs: from 8 s (16 atoms, 120 k-points, spin-polarised, light settings) to 64 s (32 atoms, 90 k-points, spin-polarised, light settings) on 16 vCPUs, summing to 5.9 min.", "r²SCAN relaxation, 3 runs (16 atoms): from 17 s (300 k-points, 4 steps) to 32 s (180 k-points, 7 steps) on 16 vCPUs, summing to 77 s.", "r²SCAN single point with band energies (16 atoms, 300 k-points, bands at 169 k-points, spin-polarised): 34 s on 16 vCPUs (AMD EPYC).", "Together these used 2.2 vCPU-hours."]}}